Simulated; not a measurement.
{"formula": "TaRuAs", "space_group": "F-43m", "property": "large polarons", "method": {"name": "r²SCAN, by Fröhlich's model and Feynman's solution of it, from the band masses, the Born charges and the vibrations at Γ", "program": "dft", "known_error": "In our tests on six simple semiconductors and halides, the electrons' coupling lay within 20% of the value that follows from measurements in five (listed by Devreese, arXiv:cond-mat/0004497) and was half of it in CuCl (whose measured phonon we took from memory), and holes, edges of d or f bands and compounds of Pb, Bi or Po weren't tested."}, "notes": ["Spin–orbit coupling is left out. Where an edge is made of the levels of Ta or As, other than s levels, it can change that carrier's mass severalfold, and the other values change with the mass.", "Masses are in electron masses, at the polar phonons' energy from each band edge, and α is the Fröhlich coupling. The model leaves out short-range forces, which can trap a carrier whatever its α."], "caution": "Some of these results are doubtful; see the notes after them.", "values": {"electron_frohlich_coupling": null, "electron_polaron_binding_meV": null, "electron_polaron_mass_m_e": null, "hole_frohlich_coupling": 0.325, "hole_polaron_binding_meV": 12, "hole_polaron_mass_m_e": 0.68, "mean_longitudinal_polar_phonon_meV": 37}, "structure": {"cell": {"a": 5.934}, "sites": [["Ta", "4a", 0, 0, 0], ["Ru", "4c", 0.25, 0.25, 0.25], ["As", "4b", 0.5, 0.5, 0.5]], "relaxed_in": "r²SCAN", "starting_structure": "a calculated one from the Alexandria database"}, "ground_state": {"method": "r²SCAN", "program": "dft", "energy_above_hull_meV_per_atom": 0, "magnetic_order": "none"}, "notes_on_the_results": {"notes": ["ε∞ is 17.97 and ε₀ is 29.0, and 1/ε∞ − 1/ε₀, as a mean over directions, is 0.0212. The longitudinal polar modes that screen most lie at about 38 meV.", "Electrons, at X: the conductivity mass is 0.32, and α uses ⟨√m⟩² = 0.32. Summed over the polar modes, α is 0.23, and with a mean phonon of 37 meV the length √(ħ/2mω) is 18.0 Å. The polaron is bound by 8.5 meV, and its mass is 0.33. None of these numbers for the electrons counts as a value, since in r²SCAN another valley at Γ, or a flat stretch of the band, lies within 0.05 eV of their edge, and the model leaves that out.", "Holes, at L: the conductivity mass is 0.65, and α uses ⟨√m⟩² = 0.64, over 2 bands. Summed over the polar modes, α is 0.32, and with a mean phonon of 37 meV the length √(ħ/2mω) is 12.7 Å. The polaron is bound by 12.1 meV, and its mass is 0.68.", "With so narrow a calculated gap, ε∞ and a light band's mass can be far off, and the polarons' values with them.", "The remaining notes are on the crystal's structure and ground state.", "At its size, the gap in r²SCAN is typically 20 to 40% too narrow, by our tests, and can be under half the real one."]}, "run_times": {"this_property": ["r²SCAN DFPT Γ-point phonons, permittivity and Born charges with their ground state (3 atoms, 432 k-points, further k-points of its own for the field's response): 23 s on 4 vCPUs (AMD EPYC).", "r²SCAN single point with band energies, 4 runs (3 atoms, 432 k-points): from 5 s (bands at 35 k-points) to 6 s (bands at 56 k-points) on 4 vCPUs (AMD EPYC), summing to 21 s.", "Together these used 2.9 vCPU-minutes."]}}